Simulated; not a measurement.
{"formula": "BiCuTeO6", "space_group": "P4_2nm", "property": "orbital make-up of the electronic states", "method": {"name": "r²SCAN+U (U = 3 eV on Cu), with Löwdin's projections of the states", "program": "our DFT code", "known_error": "In our tests on eleven compounds of Cr to Ni, VASP's U, which acts on other orbitals than our DFT code's, gave the d states 1 to 9 points more of the valence edge, in one made the lowest empty state another band's, and moved the d states' centre up by up to 0.4 eV and the anion's p down by up to 0.6 in the five where those were compared, while another choice of orbitals often changes a share by 10 to 60% of itself."}, "notes": ["Our DFT code projects the states on free atoms' orbitals, made orthogonal by Löwdin's method, and our own script averages over energy, so counts and shares are approximate.", "A shell's centre is the mean energy of the middle 80% of its filled states, over all its element's atoms, and its marks are the means around their 10% and 90% points. Its count includes its share of the bonds, so a formally empty shell has one too.", "What a shell has below the lowest energy that is counted, as in the 2s bands of N, O and F, is left out, so its count can be short.", "Energies are from the Fermi level, and states are counted down to −12 eV, or −17 for Bi 6s and Te 5s. A shell may have gaps between its marks, so its centre is a mean and needn't be a level. Weight in a distant band can pull a mark far out, and the centre too.", "The U lowers the filled states of the shell that it acts on and raises the empty ones, so these figures depend on its size.", "Densities of states are of both spins, and are converged to about 5%, except beside narrow peaks and in dips. Those at the Fermi level are averaged over about 0.1 eV, so beside a steep edge they take in its tail.", "The rest of the states lies in shells that aren't named, such as most elements' outer s, or in no orbital, as between the atoms. Most metals' empty p shells aren't projected on, so their neighbours' counts and shares take in part of that weight.", "These states are calculated without spin–orbit coupling, which would split Bi 6p and Te 5p.", "The remaining notes are on the crystal's structure and ground state.", "r²SCAN+U can choose the wrong magnetic order, or give one to a crystal that really has none."], "caution": "The crystal's structure or ground state is in some doubt; see the notes after the results.", "values": {"filled_shells": {"Bi 6s": {"electrons_per_atom": 1.4, "centre_eV": -8.99, "lower_mark_eV": -11.8, "upper_mark_eV": -0.6}, "Bi 6p": {"electrons_per_atom": 1.1, "centre_eV": -5.39, "lower_mark_eV": -7.9, "upper_mark_eV": -3.1}, "Cu 3d": {"electrons_per_atom": 9.2, "centre_eV": -4.31, "lower_mark_eV": -6.1, "upper_mark_eV": -2.1}, "Te 5s": {"electrons_per_atom": 0.7, "centre_eV": -10.87, "lower_mark_eV": -12.1, "upper_mark_eV": -7.2}, "Te 5p": {"electrons_per_atom": 1.3, "centre_eV": -6.6, "lower_mark_eV": -7.8, "upper_mark_eV": -4.0}, "O 2p": {"electrons_per_atom": 5.0, "centre_eV": -3.75, "lower_mark_eV": -7.4, "upper_mark_eV": -1.7}}, "states_at_the_fermi_level_per_eV_per_atom": 0.16, "mean_states_per_eV_per_atom_in_ranges_from_the_fermi_level": {"−1.5 to 0 eV": 0.2, "−0.3 to 0 eV": 0.24, "0 to 0.3 eV": 0.18, "0 to 1.5 eV": 0.15}, "shares_at_the_fermi_level_percent": {"O 2p": 60, "Bi 6s": 24, "Cu 3d": 7, "Te 5s": 1, "Te 5p": 1, "Bi 6p": 1, "the rest": 6}, "states_at_the_fermi_level_per_eV_per_atom_of_its_element": {"Bi 6s": 0.33, "Bi 6p": 0.012, "Cu 3d": 0.095, "Te 5s": 0.02, "Te 5p": 0.017, "O 2p": 0.14}}, "structure": {"cell": {"a": 4.757, "c": 9.827}, "sites": [["Bi", "2a", 0, 0, 0], ["Cu", "2a", 0, 0, 0.3251], ["Te", "2a", 0, 0, 0.6665], ["O", "4c", 0.1795, 0.1795, 0.5109], ["O", "4c", 0.1984, 0.1984, 0.8143], ["O", "4c", 0.2146, 0.2146, 0.1703]], "relaxed_in": "r²SCAN+U (U = 3 eV on Cu)", "starting_structure": "a calculated one from the Alexandria database"}, "ground_state": {"method": "r²SCAN+U", "program": "our DFT code", "energy_above_hull_meV_per_atom": 101, "magnetic_order": "antiferromagnetic"}, "notes_on_the_results": {"notes": ["Within 1.5 eV of the Fermi level the density of states, per eV and atom and averaged over about 0.1 eV, is highest (0.67) at the lower end of that range. Within 1.5 eV of the Fermi level it is lowest (0.000) at the upper end of that range.", "The remaining notes are on the crystal's structure and ground state.", "The electrons with a U may settle in several states, and this is the lowest that a search found in this cell.", "The crystal comes out as a metal with its U, which suits insulators: a U favours moments, and an order of charges or orbitals that would open a gap can be missed."]}, "run_times": {"this_property": ["Our DFT code, r²SCAN+U single point with density of states (36 atoms, 128 k-points, 686-point k-mesh for the density of states, spin-polarised): 7.4 min on 16 vCPUs (Intel Xeon)."]}}